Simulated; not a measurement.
{"formula": "Ca4CuAu3", "space_group": "Pmm2", "property": "orbital make-up of the electronic states", "method": {"name": "r²SCAN, with Löwdin's projections of the states", "program": "our DFT code", "known_error": "In our tests on 61 crystals, our DFT code and VASP agreed within 0.05 eV on a centre and 1 point on a share nine times in ten, but another choice of orbitals often changes a share by 10 to 60% of itself, and typically moves a centre by 0.1 eV, or by 0.3 for an early metal's d and 0.7 for a metal's p."}, "notes": ["Our DFT code projects the states on free atoms' orbitals, made orthogonal by Löwdin's method, and our own script averages over energy, so counts and shares are approximate.", "A shell's centre is the mean energy of the middle 80% of its filled states, over all its element's atoms, and its marks are the means around their 10% and 90% points. Its count includes its share of the bonds, so a formally empty shell has one too.", "Energies are from the Fermi level, and states are counted down to −12 eV. A shell may have gaps between its marks, so its centre is a mean and needn't be a level. Weight in a distant band can pull a mark far out, and the centre too.", "Densities of states are of both spins, and are converged to about 5%, except beside narrow peaks and in dips. Those at the Fermi level are averaged over about 0.1 eV, so beside a steep edge they take in its tail.", "The empty d shell of Ca is projected on for the shares, and not for the counts.", "The d shell of Ca is wide enough to take in part of the neighbours' states, so its weight at the Fermi level can be too high.", "These states are calculated without spin–orbit coupling, which would split Au 5d."], "caution": "Some of these results are doubtful; see the notes after them.", "values": {"filled_shells": {"Cu 3d": {"electrons_per_atom": 9.9, "centre_eV": -2.85, "lower_mark_eV": -3.5, "upper_mark_eV": -2.5}, "Au 5d": {"electrons_per_atom": 9.8, "centre_eV": -4.93, "lower_mark_eV": -5.7, "upper_mark_eV": -3.9}}, "states_at_the_fermi_level_per_eV_per_atom": 0.59, "mean_states_per_eV_per_atom_in_ranges_from_the_fermi_level": {"−1.5 to 0 eV": 0.31, "−0.3 to 0 eV": 0.44, "0 to 0.3 eV": 0.59, "0 to 1.5 eV": 0.7}, "shares_at_the_fermi_level_percent": {"Ca 3d": 46, "Au 5d": 3, "Cu 3d": 1, "the rest": 50}, "states_at_the_fermi_level_per_eV_per_atom_of_its_element": {"Ca 3d": 0.54, "Cu 3d": 0.06, "Au 5d": 0.045}}, "structure": {"cell": {"a": 4.061, "b": 4.485, "c": 10.937}, "sites": [["Ca", "1a", 0, 0, 0], ["Ca", "1b", 0, 0.5, 0.285], ["Ca", "1c", 0.5, 0, 0.5024], ["Ca", "1d", 0.5, 0.5, 0.7817], ["Cu", "1a", 0, 0, 0.7059], ["Au", "1b", 0, 0.5, 0.576], ["Au", "1c", 0.5, 0, 0.2232], ["Au", "1d", 0.5, 0.5, 0.0601]], "relaxed_in": "r²SCAN", "starting_structure": "a calculated one from the Alexandria database"}, "ground_state": {"method": "r²SCAN", "program": "our DFT code", "energy_above_hull_meV_per_atom": 22, "magnetic_order": "none"}, "notes_on_the_results": {"notes": ["Within 1.5 eV of the Fermi level the density of states, per eV and atom and averaged over about 0.1 eV, is highest (0.93) at +0.75 eV. Within 1.5 eV of the Fermi level it is lowest (0.11) at the lower end of that range.", "The rest of the states lies in shells that aren't named, such as most elements' outer s, or in no orbital, as between the atoms. At the Fermi level it is so large that the named shells are a poor description. Most metals' empty p shells aren't projected on, so their neighbours' counts and shares take in part of that weight."]}, "run_times": {"this_property": ["Our DFT code, r²SCAN single point with density of states, 2 runs (8 atoms, 288 k-points, 1,440-point k-mesh for the density of states): 41 to 47 s each on 16 vCPUs (AMD EPYC).", "Of these, the runs added for the analysis of the shells (methods run: r²SCAN) used 13 vCPU-minutes.", "Of these, the runs added for the analysis of the Fermi level (methods run: r²SCAN) used 11 vCPU-minutes.", "A calculation may also rest on runs that weren't added for it."]}}